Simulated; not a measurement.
{"formula": "K2BaCd2O4", "space_group": "C2/m", "property": "orbital make-up of the electronic states", "method": {"name": "r²SCAN, with Löwdin's projections of the states", "program": "our DFT code", "known_error": "In our tests on 61 crystals, our DFT code and VASP agreed within 0.05 eV on a centre and 1 point on a share nine times in ten, but another choice of orbitals often changes a share by 10 to 60% of itself, and typically moves a centre by 0.1 eV, or by 0.3 for an early metal's d and 0.7 for a metal's p."}, "notes": ["Our DFT code projects the states on free atoms' orbitals, made orthogonal by Löwdin's method, and our own script averages over energy, so counts and shares are approximate.", "A shell's centre is the mean energy of the middle 80% of its filled states, over all its element's atoms, and its marks are the means around their 10% and 90% points. Its count includes its share of the bonds, so a formally empty shell has one too.", "What a shell has below the lowest energy that is counted, as in the 2s bands of N, O and F, is left out, so its count can be short.", "In our tests against measurement (in arXiv:1505.05245 and arXiv:2007.11150), r²SCAN put the d states of Zn and Cd 1.6 to 3.2 eV too high.", "The shares of the highest filled and the lowest empty state are means over any states that are degenerate with them. Those within 0.3 eV can differ, since a flatter band nearby can outweigh that state.", "The empty d shell of Ba is projected on for the shares, and not for the counts.", "The d shell of Ba is wide enough to take in part of the neighbours' states, so its weight in the filled states can be too high.", "These states are calculated without spin–orbit coupling, which would split Ba 5p.", "The remaining notes are on the crystal's structure and ground state.", "The gap of an oxide of Zn, Cd, In or tetravalent Sn in r²SCAN is often half the real one."], "caution": "Some of these results are doubtful; see the notes after them.", "values": {"filled_shells": {"K 3p": {"electrons_per_atom": 6.0, "centre_eV": -12.58, "lower_mark_eV": -12.8, "upper_mark_eV": -12.4}, "Ba 5p": {"electrons_per_atom": 5.9, "centre_eV": -10.58, "lower_mark_eV": -10.8, "upper_mark_eV": -9.4}, "Cd 4d": {"electrons_per_atom": 9.9, "centre_eV": -6.92, "lower_mark_eV": -7.2, "upper_mark_eV": -6.2}, "O 2p": {"electrons_per_atom": 5.3, "centre_eV": -1.14, "lower_mark_eV": -3.4, "upper_mark_eV": -0.2}}, "shares_within_0.3_eV_of_the_valence_band_top_percent": {"O 2p": 90, "Cd 4d": 4, "Ba 5d": 1, "the rest": 6}, "shares_within_0.3_eV_of_the_conduction_band_bottom_percent": {"O 2p": 22, "Cd 4d": 3, "Ba 5d": 2, "the rest": 73}, "shares_of_the_highest_filled_state_percent": {"O 2p": 91, "Cd 4d": 3, "the rest": 6}, "shares_of_the_lowest_empty_state_percent": {"O 2p": 19, "Cd 4d": 3, "Ba 5d": 2, "the rest": 76}}, "structure": {"cell": {"a": 12.619, "b": 3.828, "c": 9.259, "beta": 126.92}, "sites": [["K", "4i", 0.1825, 0, 0.789], ["Ba", "2a", 0, 0, 0], ["Cd", "4i", 0.373, 0, 0.6216], ["O", "4i", 0.2224, 0, 0.3381], ["O", "4i", 0.4339, 0, 0.1371]], "relaxed_in": "r²SCAN", "starting_structure": "a calculated one from the Alexandria database"}, "ground_state": {"method": "r²SCAN", "program": "our DFT code", "energy_above_hull_meV_per_atom": 16, "magnetic_order": "none"}, "notes_on_the_results": {"notes": ["Energies are from the valence-band top, and states are counted down to −12 eV, or −17 for K 3p, Ba 5p and Cd 4d. A shell may have gaps between its marks, so its centre is a mean and needn't be a level. Weight in a distant band can pull a mark far out, and the centre too.", "The highest energy at which K 3p holds most of the states is −12.37 eV, and the next band begins 1.50 eV above that. The highest energy at which Ba 5p holds most of the states is −10.27 eV, and the next band begins 3.00 eV above that.", "The rest of the states lies in shells that aren't named, such as most elements' outer s, or in no orbital, as between the atoms. At the conduction-band bottom it is so large that the named shells are a poor description. Most metals' empty p shells aren't projected on, so their neighbours' counts and shares take in part of that weight."]}, "run_times": {"this_property": ["Our DFT code, r²SCAN single point with density of states, 2 runs (9 atoms, 7×7×7 k-mesh, 16×16×16 k-mesh for the density of states): 68 s to 1.7 min each on 16 vCPUs (Intel Xeon).", "Of these, the runs added for the analysis of the shells (methods run: r²SCAN) used 18 vCPU-minutes.", "Of these, the runs added for the analysis of the band edges (methods run: r²SCAN) used 27 vCPU-minutes.", "A calculation may also rest on runs that weren't added for it."]}}